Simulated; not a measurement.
{"formula": "NaLi2PO4", "space_group": "Pnma", "property": "Seebeck coefficient against doping and temperature", "of": {"carriers": "electrons"}, "method": {"name": "Boltzmann equation at a constant relaxation time, on r²SCAN's bands with spin–orbit coupling", "program": "The DFT code and BoltzTraP2 26.3.1", "known_error": "In our only tests with gaps over 1 eV in r²SCAN, on three oxides and TiCoSb, whose gaps reach 2.2 eV, it fell short of all 14 measured coefficients, typically by a third. Our checks add no k-points between the lines that a note describes, so a value can occasionally be off by several times what they show, above all where many bands cross near an edge, as in a supercell."}, "notes": ["Each mass is that of one parabolic band with as many electrons and the same conductivity or Seebeck coefficient.", "The values without an axis are for grains of all orientations side by side.", "While one sign of carrier conducts, the coefficient depends on how the relaxation time changes with energy, and not on its length. The second set of values has scattering in proportion to the density of states, which in doped crystals missed measurements by more, nearly always falling short, and sometimes had the wrong sign.", "The highest power factor is sought among the dopings of 10¹⁷ to 10²¹ per cm³ that give the coefficient the carriers' own sign, and leave the Fermi level within 0.5 eV of the gap.", "Doping only moves the Fermi level in the static crystal's bands, which is crude at 10²¹ per cm³. Phonon drag and polarons are left out, and whether the crystal can be so doped or so heated isn't calculated.", "The remaining notes are on the crystal's structure and ground state.", "The gap in r²SCAN is typically 20 to 30% too narrow, by our tests."], "values": {"net_doping_per_cm3": [1e+18, 1e+19, 1e+20, 1e+21], "seebeck_coefficient_microvolt_per_K": {"300 K": [-421, -229, -77, null], "600 K": [-512, -316, -138, null], "900 K": [-565, -368, -182, null]}, "seebeck_coefficient_with_scattering_by_density_of_states_microvolt_per_K": {"300 K": [-377, -188, -51, null], "600 K": [-465, -270, -100, null], "900 K": [-516, -320, -138, null]}, "seebeck_coefficient_by_axis_microvolt_per_K": {"a": {"300 K": [null, null, -77, null], "600 K": [-511, -315, -137, null], "900 K": [-564, -367, -181, null]}, "b": {"300 K": [-422, -229, -78, null], "600 K": [-512, -316, -138, null], "900 K": [-566, -369, -183, null]}, "c": {"300 K": [-421, -229, -78, null], "600 K": [-512, -316, -138, null], "900 K": [-565, -368, -182, null]}}, "conductivity_over_relaxation_time_1e18_per_ohm_m_s": {"300 K": [0.049, 0.48, 4.7, null], "600 K": [0.047, 0.47, 4.6, null], "900 K": [0.046, 0.46, 4.5, null]}, "conductivity_over_relaxation_time_by_axis_1e18_per_ohm_m_s": {"a": {"300 K": [null, null, 4.5, null], "600 K": [0.045, 0.45, 4.4, null], "900 K": [0.044, 0.44, 4.3, null]}, "b": {"300 K": [0.051, 0.51, 5.0, null], "600 K": [0.05, 0.5, 4.9, null], "900 K": [0.049, 0.49, 4.8, null]}, "c": {"300 K": [0.048, 0.48, 4.6, null], "600 K": [0.047, 0.47, 4.5, null], "900 K": [0.045, 0.45, 4.4, null]}}, "fermi_level_above_the_conduction_band_bottom_eV": {"300 K": [-0.06, 0.01, 0.13, null], "600 K": [-0.18, -0.05, 0.11, null], "900 K": [-0.32, -0.13, 0.08, null]}, "conductivity_mass_in_electron_masses": {"300 K": [0.58, 0.58, 0.6, null], "600 K": [0.6, 0.6, 0.61, null], "900 K": [0.61, 0.61, 0.63, null]}, "seebeck_mass_in_electron_masses": {"300 K": [0.57, 0.57, 0.58, null], "600 K": [0.58, 0.58, 0.58, null], "900 K": [0.58, 0.58, 0.59, null]}, "highest_power_factor_over_relaxation_time_1e10_W_per_m_K2_s": {"300 K": 3.1, "600 K": 8.7, "900 K": 16}, "doping_at_that_power_factor_per_cm3": {"300 K": 4e+19, "600 K": 1e+20, "900 K": 2e+20}, "seebeck_coefficient_at_that_power_factor_microvolt_per_K": {"300 K": -131, "600 K": -133, "900 K": -134}, "gap_of_these_bands_eV": 6.12}, "structure": {"cell": {"a": 9.944, "b": 6.867, "c": 4.899}, "sites": [["Na", "4c", 0.1122, 0.25, 0.2389], ["Li", "8d", 0.1558, 0.0004, 0.7092], ["P", "4c", 0.4027, 0.25, 0.7023], ["O", "4c", 0.0562, 0.25, 0.7428], ["O", "4c", 0.3804, 0.25, 0.3888], ["O", "8d", 0.1618, 0.5657, 0.3251]], "relaxed_in": "r²SCAN", "starting_structure": "a measured one from the Crystallography Open Database"}, "ground_state": {"method": "r²SCAN", "program": "dft", "energy_above_hull_meV_per_atom": 0, "magnetic_order": "none"}, "notes_on_the_results": {"notes": ["The bands have a gap of 6.12 eV, against a gap of 6.13 eV without spin–orbit coupling.", "Within 0.3 eV of their bottom, the conduction bands have minima at Γ (one valley).", "The sums count the calculated bands' states within 1.2 eV of the band edges, with BoltzTraP2's limit on the Fermi function's argument (fd._FD_XMAX) set to 60. For the second set, our script finds the mean squared velocity at each energy in bins of 0.005 meV, on up to eight randomly shifted k-meshes.", "BoltzTraP2 interpolated the bands from 276 k-points that symmetry leaves distinct, and misses further points near the edges by about 2 meV. The crystal's lattice planes lie up to 9.9 Å apart, so each k-point near a band edge was put on a line of 12 across the zone, at right angles to those planes. As a check, the sums were repeated with lines of half as many, and with a Fourier series that is smoother from one line to the next, each time with other random shifts. That changes the given tables of Seebeck coefficients and conductivities by 4% or less, with a coefficient's size taken as at least 86 μV/K and at most 500. Any that it changes by over 5%, or doesn't give, is null, as is an axis's coefficient wherever its conductivity is. So is any mass or power factor that rests on one, or itself changes by over 10%, or whose best doping isn't settled.", "A Seebeck coefficient is also null where the Fermi level would lie over 0.5 eV beyond the gap, which wasn't calculated."]}, "run_times": {"this_property": ["r²SCAN+SOC single point with band energies, 3 runs (32 atoms, 36 k-points): from 18 s (bands at 21 k-points) to 33 s (bands at 30 k-points) on 16 vCPUs, summing to 75 s.", "r²SCAN+SOC single point with band energies (32 atoms, 36 k-points, bands at 189 k-points): 95 s on 16 vCPUs (Intel Xeon).", "BoltzTraP2, band interpolation and Boltzmann transport, 3 runs (32 atoms, 16 bands): from 13 s (276 irreducible k-points) to 18 s (171 irreducible k-points) on 4 vCPUs (AMD EPYC), summing to 46 s.", "BoltzTraP2, band interpolation and search for valleys (32 atoms, 16 bands, 93 irreducible k-points): 3 s on 4 vCPUs (AMD EPYC).", "Together these used 49 vCPU-minutes."]}}